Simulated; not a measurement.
{"formula": "Hf3Pt2Al4", "space_group": "C2/m", "property": "plasma frequency and Fermi velocity", "method": {"name": "r²SCAN", "program": "The DFT code and BoltzTraP2 26.3.1", "known_error": "In our tests on 28 metals, its plasma frequencies missed the measured ones by 13% in the median and were mostly too high, most of all in the magnets Fe and FeSn, at 1.7 and 2.6 times the measured."}, "notes": ["BoltzTraP2 interpolated the bands from 988 irreducible k-points. The sums over the Fermi surface are at 300 K, without spin–orbit coupling. The plasma frequency is Drude's, unscreened. All electrons are taken to have one mean free path λ, which isn't calculated. Correlations that make electrons heavier are left out."], "values": {"plasma_frequency_eV": 3.13, "rms_fermi_velocity_1e5_m_per_s": 3.66, "resistivity_times_mean_free_path_1e-16_ohm_m2": 19.7, "lowest_plasma_frequency_eV": 2.73, "highest_plasma_frequency_eV": 3.6, "resistivity_times_mean_free_path_along_best_axis_1e-16_ohm_m2": 15.0, "resistivity_times_mean_free_path_along_worst_axis_1e-16_ohm_m2": 25.7}, "structure": {"cell": {"a": 9.695, "b": 4.405, "c": 8.398, "beta": 120.02}, "sites": [["Hf", "2a", 0, 0, 0], ["Hf", "4i", 0.3458, 0, 0.3196], ["Pt", "4i", 0.3884, 0, 0.7255], ["Al", "4i", 0.0952, 0, 0.4218], ["Al", "4i", 0.2935, 0, 0.9552]], "relaxed_in": "r²SCAN", "starting_structure": "a calculated one from the Alexandria database"}, "ground_state": {"method": "r²SCAN", "program": "dft", "energy_above_hull_meV_per_atom": 94, "magnetic_order": "none"}, "notes_on_the_results": {"notes": ["The plasma frequency is 3.60 eV at 11° from a, 2.99 along b and 2.73 at 11° from the normal to the ab plane, with a root mean square of 3.13. On their own k-mesh, these sums have 0.48 states per eV and atom at the Fermi level.", "The resistivity times λ is 15.0 × 10⁻¹⁶ Ω m² at 11° from a, 21.5 along b and 25.7 at 11° from the normal to the ab plane, with a harmonic mean of 19.7."]}, "run_times": {"this_property": ["r²SCAN single point with band energies, 5 runs (9 atoms, 288 k-points): from 11 s (bands at 134 k-points) to 22 s (bands at 988 k-points) on 16 vCPUs (AMD EPYC), summing to 76 s.", "BoltzTraP2, band interpolation and Boltzmann transport, 3 runs (9 atoms, 5 bands): from 3 s (134 irreducible k-points) to 5 s (988 irreducible k-points) on 4 vCPUs (Intel Xeon), summing to 11 s.", "Together these used 21 vCPU-minutes."]}}